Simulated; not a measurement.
{"formula": "Ba2InSbS5", "space_group": "Cmc2_1", "property": "large polarons", "method": {"name": "r²SCAN+rVV10, by Fröhlich's model and Feynman's solution of it, from the band masses, the Born charges and the vibrations at Γ, with the response to a field in r²SCAN", "program": "dft", "known_error": "In our tests on six simple semiconductors and halides, the electrons' coupling lay within 20% of the value that follows from measurements in five (listed by Devreese, arXiv:cond-mat/0004497) and was half of it in CuCl (whose measured phonon we took from memory), and holes, edges of d or f bands and compounds of Pb, Bi or Po weren't tested."}, "notes": ["The values leave out spin–orbit coupling.", "The remaining notes are on the crystal's structure and ground state.", "The gap in r²SCAN+rVV10 is typically 20 to 30% too narrow, by our tests."], "caution": "Some of these results are doubtful; see the notes after them.", "values": {"electron_frohlich_coupling": null, "electron_polaron_binding_meV": null, "electron_polaron_mass_m_e": null, "hole_frohlich_coupling": null, "hole_polaron_binding_meV": null, "hole_polaron_mass_m_e": null, "mean_longitudinal_polar_phonon_meV": null}, "structure": {"cell": {"a": 4.148, "b": 18.252, "c": 12.728}, "sites": [["Ba", "4a", 0, 0.1127, 0], ["Ba", "4a", 0, 0.131, 0.3808], ["In", "4a", 0, 0.4413, 0.2404], ["Sb", "4a", 0, 0.2189, 0.6664], ["S", "4a", 0, 0.0419, 0.6339], ["S", "4a", 0, 0.2833, 0.0289], ["S", "4a", 0, 0.3131, 0.3197], ["S", "4a", 0, 0.3528, 0.6877], ["S", "4a", 0, 0.4959, 0.909]], "relaxed_in": "r²SCAN+rVV10", "starting_structure": "a calculated one from the Alexandria database"}, "ground_state": {"method": "r²SCAN+rVV10", "program": "dft", "energy_above_hull_meV_per_atom": 10, "magnetic_order": "none"}, "notes_on_the_results": {"notes": ["A vibration at Γ is imaginary, at 72i cm⁻¹, so the crystal would distort. That vibration's kinetic energy is 58% Sb and 39% S. The model can't be solved with that vibration. ε∞, which doesn't depend on the vibrations, is 6.46."]}, "run_times": {"this_property": ["r²SCAN+rVV10 finite-difference Γ-point phonons with their ground state (18 atoms, 40 k-points): 2.3 min on 16 vCPUs (AMD EPYC).", "r²SCAN DFPT permittivity and Born charges with their ground state (18 atoms, 40 k-points, further k-points of its own for the field's response): 44 s on 16 vCPUs (AMD EPYC).", "r²SCAN+rVV10 single point with band energies, 2 runs (18 atoms, 20 k-points): 29 s (bands at 56 k-points) and 83 s (bands at 393 k-points) on 16 vCPUs (Intel Xeon).", "r²SCAN+rVV10 single point with band energies, 3 runs (18 atoms, 20 k-points): from 13 s to 38 s (both of those: bands at 8 k-points) on 4 vCPUs, summing to 75 s.", "Together these used 83 vCPU-minutes."]}}